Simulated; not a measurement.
{"formula": "B2CS", "space_group": "I-42d", "property": "electronic permittivity and Born charges", "method": {"name": "HSE06 perturbation theory, with the ions held, on the structure from r²SCAN", "program": "dft", "known_error": "In our tests of HSE06 on 19 crystals without moments, the electronic permittivity was typically 2% from the measured one, and at worst 35% too low."}, "notes": ["The indices and the reflectance, at normal incidence, hold well below the gap and above the vibrations, and the polarisability is by Clausius and Mossotti's relation. A single permittivity is a mean over directions, and the single index and the reflectance follow from the mean electronic permittivity. The principal indices are listed lowest first, and the birefringence is their spread.", "Tensors have x along a and y in the plane of a and b, and a Born tensor is that of the atom at its site's listed position, with a row for each direction of the field.", "The structure's stability wasn't tested in HSE06.", "The remaining notes are on the crystal's structure and ground state.", "The gap in r²SCAN is typically 20 to 30% too narrow, by our tests."], "values": {"electronic_permittivity": 7.13, "refractive_index": 2.67, "principal_refractive_indices": [2.598, 2.705, 2.705], "birefringence": 0.107, "reflectance_below_the_gap": 0.207, "electronic_polarisability_Å3_per_formula_unit": 5.66, "electronic_permittivity_tensor": [[7.32, 0, 0], [0, 7.32, 0], [0, 0, 6.75]], "born_charges_e": [{"site": "B", "mean": 1.46, "tensor": [[1.73, 0, 0], [0, 1.37, -0.31], [0, -0.4, 1.27]]}, {"site": "C", "mean": -2.1, "tensor": [[-2.14, -0.03, 0], [0.03, -2.14, 0], [0, 0, -2.0]]}, {"site": "S", "mean": -0.82, "tensor": [[-0.96, -0.03, 0], [0.03, -0.96, 0], [0, 0, -0.54]]}]}, "structure": {"cell": {"a": 4.149, "c": 8.201}, "sites": [["B", "8d", 0.1853, 0.25, 0.125], ["C", "4a", 0, 0, 0], ["S", "4b", 0, 0, 0.5]], "relaxed_in": "r²SCAN", "starting_structure": "a calculated one from the Alexandria database"}, "ground_state": {"method": "r²SCAN", "program": "dft", "energy_above_hull_meV_per_atom": 75, "magnetic_order": "none"}, "run_times": {"this_property": ["HSE06 single point (8 atoms, 75 k-points): 7 s on 16 vCPUs (AMD EPYC).", "HSE06 DFPT permittivity and Born charges with their ground state (8 atoms, 75 k-points, 144-point k-mesh for the field's response in a reduced basis, 1,600-point k-mesh for the sum of the electric susceptibility, 3×3×3 k-mesh for the exact exchange in that response): 5.2 min on 32 vCPUs (AMD EPYC).", "Together these used 2.8 vCPU-hours."]}}